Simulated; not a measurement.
{"formula": "NaFeO3", "space_group": "R-3", "property": "band gap", "method": {"name": "HSE06, without phonons or spin–orbit coupling", "program": "dft", "known_error": "In our tests on 44 magnetic insulators of 3d metals, HSE06 missed the measured gap, mostly an edge of absorption, by 0.7 eV on average, and was usually too wide."}, "notes": ["HSE06's band edges were sought on its k-mesh, at points where the ground state's bands lie at or near their edges, and where its own levels pointed to a narrower gap. So a place that symmetry doesn't fix is usually taken from those bands, and is only rough.", "Excitations within a partly filled d shell can absorb light far below this gap.", "Coordinates of k are in the reciprocal axes of the conventional cell.", "The remaining notes are on the crystal's structure and ground state.", "r²SCAN+U can choose the wrong magnetic order, or give one to a crystal that really has none."], "structure": {"cell": {"a": 4.964, "c": 15.537}, "sites": [["Na", "6c", 0, 0, 0.1407], ["Fe", "6c", 0, 0, 0.3363], ["O", "18f", 0.0055, 0.3934, 0.933]], "relaxed_in": "r²SCAN+U (U = 2.5 eV on Fe)", "starting_structure": "a calculated one from the Materials Project"}, "values": {"band_gap_eV": 2.57, "gap_type": "indirect", "valence_top_at": "zone-boundary point k = (0.5, 0, 0.5)", "conduction_bottom_at": "near k = (0.64, −0.33, 0.11)", "least_direct_gap_eV": 2.73, "least_direct_gap_at": "near k = (0.64, −0.33, 0.11)", "sizes_of_the_largest_moments_within_atomic_spheres_μB": {"Fe": 2.69}}, "ground_state": {"method": "r²SCAN+U", "program": "dft", "energy_above_hull_meV_per_atom": 78, "band_gap_eV": 1.63, "magnetic_order": "antiferromagnetic"}, "run_times": {"this_property": ["HSE06 single point with band energies (10 atoms, 81 k-points, bands at 6 k-points, spin-polarised): 77 s on 16 vCPUs (Intel Xeon)."]}}